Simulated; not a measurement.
{"formula": "KAmSe2", "space_group": "R-3m", "property": "optical response and colour of a metal", "method": {"name": "r²SCAN+rVV10", "program": "dft", "known_error": "In our tests on 21 metals, its reflectance near 633 nm missed the measured one by 4 percentage points in the median, but by 19 to 28 in copper, TiN and AuAl₂, and in an earlier test by 38 in VN."}, "notes": ["The spectrum is that of independent particles, without local fields or spin–orbit coupling. The free electrons' damping isn't calculated, but taken as 0.1 eV. The transitions between bands are smeared by 0.1 eV, and their lifetimes, which would smooth peaks and dips, are left out.", "A reflectance is a flat surface's at normal incidence, and the colour is that of its mirror reflection in daylight. They and ε are means over polarisations. The film is free-standing and has that mean ε, and the sunlight is AM1.5G. The sphere is far smaller than the wavelength, and a value for a range is a mean over photon energy. The dip is the lowest clear local minimum from 390 to 750 nm, and its place is only rough.", "These are the figures of the magnetic order that is given, and can change much with that order. The plasma energy and colour can be far off if the moments are false. Correlation, which makes the electrons of a narrow f band heavier, is left out, so the real plasma energies are probably lower. r²SCAN+rVV10 misplaces the f levels of Am, so the transitions from or to them are unreliable.", "The lowest plasmon is taken as the first energy at which ε₁ rises through zero with an ε₂ under 2, or under 5 if that zero is sharp. The strongest peak of energy loss can lie far higher.", "The remaining notes are on the crystal's structure and ground state.", "Nearly all the compounds of Am from which the hull is built are copies of like elements' compounds, so a missing competing phase is likelier than usual.", "A partly filled 5f shell has several states in r²SCAN, and a calculation can end in one that is up to 0.1 eV per atom above the lowest, with another gap and another ranking of the magnetic orders. In our tests against measurement, r²SCAN bound trivalent americium too weakly, by about 0.8 eV for each Am atom, and tetravalent by 0.4. So it can make americium divalent where it really isn't.", "The ground state's moments on americium are the spins alone, without the orbital moments that spin–orbit coupling brings. In trivalent americium, the usual kind, the orbital moment cancels the spin, so americium may really have no moment.", "r²SCAN puts the filled 5f levels of americium too high and the empty ones too low, which can close a gap, and then makes its magnetic order unreliable.", "r²SCAN+rVV10 can give a metal moments that are too large, or that the real one lacks, and can choose the wrong order."], "caution": "The crystal's structure or ground state is in some doubt; see the notes after the results.", "values": {"unscreened_plasma_energy_of_free_electrons_eV": 1.56, "least_unscreened_plasma_energy_over_polarisations_eV": 0.51, "polarisation_of_plasmon_and_onset": "across c", "lowest_plasmon_eV": 0.93, "interband_onset_eV": null, "width_of_clear_window_above_plasmon_eV": 0.0, "reflectance_percent": {"450 nm": 17, "550 nm": 24, "633 nm": 21, "650 nm": 21}, "permittivity_at_633_nm": {"ε1": 6.7, "ε2": 2.1}, "dip_in_reflectance": {"wavelength_nm": 410, "reflectance_percent": 14}, "interband_ε2": {"0.5 eV": 3.3, "0.75 eV": 3.6, "1 eV": 0.95, "1.25 eV": 0.64, "1.5 eV": 0.08, "2 eV": 2.2, "3 eV": 1.6, "5 eV": 5.2}, "colour_CIELAB": {"L*": 55, "a*": -6, "b*": 10, "C*": 12}, "sunlight_absorbed_by_an_opaque_piece_percent": 80, "daylight_through_a_10_nm_film_percent": 67, "width_of_hyperbolic_range_eV": 0.17, "absorption_of_a_small_sphere_in_water_um2_per_um3": {"400 to 700 nm": 9.0, "700 to 1350 nm": 2.2}, "mean_interband_ε2_from_800_to_2500_nm": 1.7}, "structure": {"cell": {"a": 4.308, "c": 22.326}, "sites": [["K", "3a", 0, 0, 0], ["Am", "3b", 0, 0, 0.5], ["Se", "6c", 0, 0, 0.236]], "relaxed_in": "r²SCAN+rVV10", "starting_structure": "a guess, made by putting other elements into another crystal's structure, with its cell estimated from like compounds, by learned potentials and a fit to DFT's volumes"}, "ground_state": {"method": "r²SCAN+rVV10", "program": "dft", "energy_above_hull_meV_per_atom": 0, "magnetic_order": "ferromagnetic", "kind_of_order_is_decided_in_this_method": false}, "notes_on_the_results": {"notes": ["The free electrons' plasma energy is 1.56 eV (1.9 across c and 0.5 along c). The plasmon is given for light polarised across c, where the crystal conducts best. With the transitions between bands, the lowest plasmon lies at 0.93 eV, where that polarisation's ε₁ rises through zero and ε₂, with the free electrons' part, is 2.0. By axis, the lowest plasmons are: 0.93 eV across c and none under 8 eV (a zero at 0.18 eV is too damped) along c.", "Up to 8 eV, the mean ε₂ of the transitions between bands has local peaks of 3.9 at 2.4 eV, 5.7 at 5.2 eV and 6.8 at 7.4 eV. For light polarised across c, the ε₂ of the transitions between bands is already over 1 at 0.3 eV, the lowest energy that is looked at, so no onset is given. But it falls under 1 higher up. Counting only energies below 5 eV, it stays there longest from 1.22 eV, and that stretch ends at 1.72 eV. It is over 1 at the plasmon, so no clear window, in which it would stay under 1, opens there.", "At 633 nm, depending on the polarisation, it reflects 23% across c and 18% along c, a contrast of 5 points.", "Between 0.5 and 5 eV, a small sphere of it in water absorbs with its most prominent peak at 0.84 eV, where its cross-section for each volume is 15 μm² per μm³ and ε is −1.8 + 3.3i for the polarisation that absorbs most. By 5 eV that cross-section has risen further, to 30. The sphere's plasmon needs ε₁ near −3.5 and a small ε₂.", "From 0.3 eV, the lowest energy that is looked at, to 0.47 eV the crystal is hyperbolic: ε₁ is negative for one polarisation and positive for another, and in both larger in size than ε₂. The loss matters least at 0.40 eV, where ε is −16 + 10i across c and 4.5 + 0.58i along c. Its upper end is set by the negative ε₁, and just beyond it ε is −7.2 + 7.3i across c.", "The remaining notes are on the crystal's structure and ground state.", "The magnetic order is undecided, since the lowest states are too close to rank with confidence."]}, "run_times": {"this_property": ["r²SCAN+rVV10 single point with independent-particle optics (4 atoms, 2,048 k-points, 45 empty bands, k·p interpolation between the k-points, spin-polarised): 11 min on 16 vCPUs (Intel Xeon)."]}}